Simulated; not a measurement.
{"formula": "Na3Sr3Sb2As", "space_group": "P-62m", "property": "Bader charges", "method": {"name": "r²SCAN+rVV10, with Bader's analysis of the density", "program": "our DFT code", "known_error": "In our tests on over 100 crystals, our DFT code's and VASP's mean charges of an element differed by 0.01 e in the median, and by about 0.3 e at most, in perchlorates, where our DFT code's match a calculation with all the electrons."}, "notes": ["A Bader charge is not an oxidation state: in a salt it's usually smaller, and in an alloy it also counts how the atoms share the space.", "Our own script averages the atoms' charges, and gives any maximum of the density on a bond between two like atoms of a non-metal or metalloid to those atoms.", "The values leave out spin–orbit coupling.", "The remaining notes are on the crystal's structure and ground state.", "The gap in r²SCAN+rVV10 is typically 20 to 30% too narrow, by our tests."], "structure": {"cell": {"a": 8.096, "c": 4.758}, "sites": [["Na", "3f", 0.2338, 0, 0], ["Sr", "3g", 0.5973, 0, 0.5], ["Sb", "2c", "1/3", "2/3", 0], ["As", "1b", 0, 0, 0.5]], "relaxed_in": "r²SCAN+rVV10", "starting_structure": "a calculated one from the Open Quantum Materials Database"}, "values": {"mean_charges_e": {"Na": 0.77, "Sr": 1.38, "Sb": -2.13, "As": -2.18}, "mean_basin_volumes_Å3": {"Na": 10.5, "Sr": 22.6, "Sb": 58.1, "As": 54.6}}, "ground_state": {"method": "r²SCAN+rVV10", "program": "our DFT code", "energy_above_hull_meV_per_atom": 9, "magnetic_order": "none"}, "run_times": {"this_property": ["Our DFT code, r²SCAN+rVV10 single point with Bader charges (9 atoms, 200 k-points): 44 s on 4 vCPUs (Intel Xeon)."]}}